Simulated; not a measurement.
{"formula": "RbLuGeSe3", "space_group": "P2_1/m", "property": "electric field gradients and quadrupole couplings", "method": {"name": "r²SCAN+rVV10", "program": "dft", "known_error": "In our tests on 74 crystals, 83 quadrupole couplings of various elements lay typically 10% from the measured ones, and within 25% four times in five, though small ones can be far off."}, "notes": ["The gradients are for atoms at rest. Vzz is the tensor's principal value of largest size. A coupling is the size of eQVzz/h, for the isotope's tabulated quadrupole moment Q (Stone, IAEA, INDC(NDS)-0833, 2021). A site's number counts its element's sites in the structure's order.", "Spin–orbit coupling is left out, which can move the gradients at and beside Lu. In our tests it moved some heavy elements' by next to nothing, and Bi's in Bi₂Se₃ by over half.", "The remaining notes are on the crystal's structure and ground state.", "The gap in r²SCAN+rVV10 is typically 20 to 30% too narrow, by our tests."], "structure": {"cell": {"a": 8.697, "b": 3.968, "c": 10.98, "beta": 110.93}, "sites": [["Rb", "2e", 0.2295, 0.25, 0.2765], ["Lu", "2e", 0.6313, 0.25, 0.1558], ["Ge", "2e", 0.1269, 0.25, 0.5569], ["Se", "2e", 0.121, 0.25, 0.7777], ["Se", "2e", 0.6062, 0.25, 0.898], ["Se", "2e", 0.6677, 0.25, 0.4228]], "relaxed_in": "r²SCAN+rVV10", "starting_structure": "a calculated one from the Open Quantum Materials Database"}, "values": {"sites": {"Rb": {"Vzz_1e21_V_per_m2": -3.6, "asymmetry": 0.39, "Vzz_axis": "at 43° to its shortest bond (to Se)", "isotope": "87Rb", "quadrupole_coupling_size_MHz": 11.6, "highest_NQR_line_MHz": 5.95}, "Lu": {"Vzz_1e21_V_per_m2": 0.94, "asymmetry": 0.73, "isotope": "175Lu", "quadrupole_coupling_size_MHz": 79.5, "highest_NQR_line_MHz": 16.1}, "Ge": {"Vzz_1e21_V_per_m2": -7.98, "asymmetry": 0.34, "isotope": "73Ge", "quadrupole_coupling_size_MHz": 37.8, "highest_NQR_line_MHz": 6.25}, "Se1": {"Vzz_1e21_V_per_m2": 25.2, "asymmetry": 0.07}, "Se2": {"Vzz_1e21_V_per_m2": 1.54, "asymmetry": 0.55}, "Se3": {"Vzz_1e21_V_per_m2": -19.4, "asymmetry": 0.78}}}, "ground_state": {"method": "r²SCAN+rVV10", "program": "dft", "energy_above_hull_meV_per_atom": 5, "magnetic_order": "none"}, "run_times": {"this_property": ["r²SCAN+rVV10 single point with electric field gradients (12 atoms, 120 k-points): 21 s on 16 vCPUs (Intel Xeon)."]}}